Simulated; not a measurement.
{"step": "Ru(cyclo[CH2CHCHCHCHCH])* → Ru* + cyclo[CH2CHCHCHCHCH]*", "covered_by": "O*, 10 in the cell, or 9.8 a nm²", "face": "Ru(0001)", "about": "Part of a network of reactions for the thermal atomic layer deposition of Ru on itself. The slab was cut from the crystal at rev-vdW-DF2's lattice (a = 2.711, c = 4.276 Å), and is 6.4 Å thick, with its lowest 50% of atoms held. In rev-vdW-DF2's tests of this slab with Cl, CO and an adatom, a finer k-mesh than the energies' moved an energy of adsorption by up to 0.01 eV (0.5%), a wider cell (where the site was the same) by 0.01 eV (0.6%), and more held layers by 0.07 eV (3.3%), where the percentages are of those energies' mean size.", "method": "Plane-wave PAW DFT in our DFT code. rev-vdW-DF2 made the structures and vibrations, from starts that learned potentials proposed, and r²SCAN+rVV10, optB88-vdW and RPBE are single points on those structures. optB88-vdW is close kin to rev-vdW-DF2, so their agreement shows little. RPBE has no dispersion, so it binds large fragments too weakly, to the slab and to each other. A star marks what is adsorbed. Energies are electronic, with no zero-point energy unless they say so. PET-MAD ran with D3 dispersion. The slab is Ru64, with its lowest 32 atoms held, in a cell of 1.02 nm² by 25 Å, with a dipole correction. Its k-mesh is 2×2 shifted for structures and 3×3 shifted for energies, which are extrapolated from a Gaussian smearing of 0.2 eV. Each energy had a search for lower electronic states. rev-vdW-DF2's also tested for a magnet, and the other methods have spin only where it found one. In a bond or a structure the slab's atoms are marked (s) and the layer's (l), and z is from the slab's highest atom under the layer alone. Atoms count as bonded within 1.22 times the sum of their covalent radii plus 0.1 Å, and hollows of different stacking aren't told apart. Wavenumbers are with the slab held still, so by the reduced mass the stretch of a bond to one of its atoms is too low, by up to about half where that atom is much the lighter. The layer is held still too, so the stretch of a heavy atom's bond to one of its light atoms can be several times too low. The layer's copies are spectators, and whatever the equation names is added to them. Every structure has that same count, which stay whole on the slab but are arranged anew, and its energy is taken against the layer alone, as its own search arranged it, which needn't be the lowest way. What is added can squeeze the spectators into the rest of a small cell, which can cost more than on a wide face at this coverage. Only a metal atom that is added, bare or in a complex, may bond to spectators, and not if one of its ligands is their like. Any other bond to one counts as another species, and so as another step. Whether such a layer would form, or last at a process's temperature, isn't tested here. Each reactant and product is at its lowest found, in a cell of its own with the whole layer.", "the_layer_alone_in_rev-vdW-DF2": {"copies_by_their_bonds": {"O to 3 Ru": 10}}, "search": "The learned potential PET-MAD began 32 scans, tried tops in 112 further arrangements of the spectators, and refined the lowest. DFT tried 1 of its lowest paths, and a lower one may exist. Moves between sites, of the spectators too, are taken to be faster than the step.", "known_errors": ["Against 15 barriers of small molecules on Ru, Rh, Ir and NiAl, derived from measurements (three are those of functionals that match molecular beams, one of them RPBE), the mean absolute error was 0.41 eV (46% of the mean size) in rev-vdW-DF2, 0.50 (55%) in r²SCAN+rVV10, 0.35 (39%) in optB88-vdW and 0.16 (18%) in RPBE. On average rev-vdW-DF2 put the 7 from the gas 0.56 eV (77%) too low, the 5 splittings on the surface 0.29 eV (31%) too low and the 3 recombinations 0.28 eV (22%) too high. In rev-vdW-DF2, 29 differences between them of over 0.2 eV (0.87 on average) were 58% off, and 86% had the right sign. So rev-vdW-DF2 missed our pass mark (0.2 eV and 25%, with differences under 50% off and 85% right in sign). RPBE met it. Trends between faces are barely tested. No measured case had a halogen, a precursor or a large ligand, or was on Mo or a silicide.", "In all 26 whole reactions that were checked against tabulated enthalpies (of metal halides, carbonyls and RuO₄), all four methods put the way from the gaseous precursor to the film too far uphill, by a mean 1.6 to 1.9 eV a molecule (47% to 57% of the mean size). Their spread doesn't show this error, and how it's shared among the steps is unknown.", "That check is of clean faces. Among spectators only two values were checked, water's binding among O on Ru and CO's barrier to burning among O on Rh (with 0.44 of a layer, against the measured 0.5), and the mean absolute error was 0.18 eV (20% of the mean size) in rev-vdW-DF2, 0.33 (37%) in r²SCAN+rVV10, 0.18 (21%) in optB88-vdW and 0.27 (30%) in RPBE. These are too few for a pass.", "A lower arrangement may exist. A fragment that is no step's reactant has seldom had such a start.", "Of 161 random states and tops on covered faces, a search twice as long from another seed found one lower by over 0.1 eV for 29 (18%), by 1.12 eV at most, and only a higher one for 25. It found one for 1 of the 2 that had none.", "In 14 random cases with no spin in the narrower cells, VASP's r²SCAN+rVV10 gave the saddles' heights over their two ends within 0.008 eV of this program's on average (1.0% of their mean size), and 0.04 eV at worst."], "outcome": "The top is a saddle that was converged on DFT's forces, with a negative curvature along its mode. DFT relaxations from its two sides gave the structures before and after it. Those could stop at 0.05 eV/Å, so either may be a shelf and no true minimum. It's the highest point of a path of several stages, not all of which DFT followed. The reactants are still whole on both sides of this saddle, so it only changes how they're bound. A further search went on from there towards the products, and its top lies 0.26 eV lower in rev-vdW-DF2.", "top_above_the_reactants_eV": {"covered": {"rev-vdW-DF2": 2.76, "r²SCAN+rVV10": 2.75, "optB88-vdW": 2.85, "RPBE": 3.67, "range": "0.92 eV, 31% of their mean size (0.10 eV without RPBE)"}}, "top_above_the_products_eV": {"covered": {"rev-vdW-DF2": 1.89, "r²SCAN+rVV10": 2.03, "optB88-vdW": 1.88, "RPBE": 1.73, "range": "0.30 eV, 16% of their mean size (0.15 eV without RPBE)"}}, "reaction_energy_eV": {"covered": {"rev-vdW-DF2": 0.87, "r²SCAN+rVV10": 0.72, "optB88-vdW": 0.97, "RPBE": 1.94, "range": "1.22 eV, 108% of their mean size (0.25 eV without RPBE)", "signs": "agree"}, "clean": {"rev-vdW-DF2": -0.49, "r²SCAN+rVV10": -0.51, "optB88-vdW": -0.45, "RPBE": -0.35}}, "rates": {"about": "By transition-state theory, at kT/h over the highest in free energy of the top and the two sides, with no tunnelling, diffusion or count of equivalent paths. Where two fragments meet, a constant is per site, and is to be multiplied by both coverages. The adsorbate's atoms vibrate harmonically on a rigid slab, with imaginary modes and those under 50 cm⁻¹ raised to that, which understates the entropy of what is loosely bound. They leave out the layer's own vibrations and the entropy of its arrangements.", "°C": [200, 300, 400], "forward": {"rev-vdW-DF2_zero_point_change_to_the_top_eV": -0.05, "rev-vdW-DF2_prefactor_over_the_top_at_300_°C_per_s": "2.0e+11", "log10_rate_constant_per_s": {"rev-vdW-DF2": [-17.6, -12.5, -9.0], "r²SCAN+rVV10": [-17.5, -12.4, -8.9], "optB88-vdW": [-18.5, -13.3, -9.7], "RPBE": [-27.2, -20.5, -15.8], "range": [9.7, 8.1, 6.9], "range_without_RPBE": [1.0, 0.9, 0.8]}}, "backward": {"rev-vdW-DF2_zero_point_change_to_the_top_eV": -0.05, "rev-vdW-DF2_prefactor_over_the_top_at_300_°C_per_s": "2.5e+12", "log10_rate_constant_per_s": {"rev-vdW-DF2": [-7.2, -3.8, -1.4], "r²SCAN+rVV10": [-8.7, -5.0, -2.4], "optB88-vdW": [-7.1, -3.7, -1.3], "RPBE": [-5.5, -2.4, -0.1], "range": [3.2, 2.6, 2.3], "range_without_RPBE": [1.6, 1.3, 1.1]}}}, "in_rev-vdW-DF2": {"apart": {"Ru(cyclo[CH2CHCHCHCHCH])*": "Ru to 4 Ru; Ru to a spectator's O", "Ru*": "Ru to 3 Ru; Ru to a spectator's O (×2)", "cyclo[CH2CHCHCHCHCH]*": "C to 1 Ru (×5)"}, "along_the_path": {"before": {"eV_against_the_top_on_the_structures_mesh": -1.76, "parting_Ru1–C4_Å": 2.14, "bonded": "Ru to 3 Ru; C to 1 Ru; Ru to a spectator's O (×2)"}, "top": {"eV_against_the_top_on_the_structures_mesh": 0.0, "parting_Ru1–C4_Å": 2.08, "bonded": "Ru to 3 Ru; C to 1 Ru (×3); Ru to a spectator's O (×2)"}, "after": {"eV_against_the_top_on_the_structures_mesh": -0.34, "parting_Ru1–C4_Å": 2.04, "bonded": "Ru to 3 Ru; C to 1 Ru (×4); Ru to a spectator's O (×2)"}}, "at_the_top": {"bonds_to_the_slab_Å": {"Ru1–Ru(s)": [2.37, 2.63, 2.87], "C6–Ru(s)": [2.24], "C11–Ru(s)": [2.21], "C13–Ru(s)": [2.46]}, "own_bonds_Å": {"Ru1–C2": 2.39, "Ru1–C4": 2.08, "C2–C4": 1.44, "C4–C6": 1.49, "C6–C8": 1.54, "C8–C11": 1.5, "C2–C13": 1.45, "C11–C13": 1.43}, "bader_charge_e": 0.61, "bader_charges_e": {"Ru1": 0.8, "C2": -0.12, "C4": -0.13, "C6": -0.14, "C8": 0.04, "C11": -0.1, "C13": -0.13}, "work_function_eV": {"the_layer_alone": 6.38, "with_it": 4.94}, "wavenumbers_cm-1": "120i 99 141 180 204 212 288 307 320 404 444 525 552 575 775 789 832 847 861 885 929 963 992 1019 1045 1075 1115 1146 1207 1275 1298 1325 1347 1395 1439 2805 2867 2992 3025 3066 3075 3105", "to_the_nearest_spectators_Å": ["Ru1–O(l) 1.81", "Ru1–O(l) 2.21", "H9–O(l) 2.14", "H14–O(l) 2.20"]}}, "notes": ["Ru(cyclo[CH2CHCHCHCHCH])* is bound differently on the clean face (Ru to 3 Ru; C to 1 Ru (×2); C to 3 Ru), so the two faces' values are of unlike states.", "The clean face's top is no saddle."], "doubts": ["Some of these results are doubtful; see the notes after them."], "notes_on_the_results": {"doubts": ["In rev-vdW-DF2 1 of 3 starts of cyclo[CH2CHCHCHCHCH]* didn't stay as they were. The lowest of those became C6H6* + H*, 0.49 eV above the given state, which may be short-lived."]}, "run_times": ["a search for a fragment's layers with the learned potential PET-MAD (82 atoms): 707 s on 16 vCPUs (AMD EPYC).", "anneals by molecular dynamics, and relaxations with a learned potential, and not DFT (74 atoms): 107 s on one shared H100.", "relaxations with a learned potential, and not DFT (74 atoms): 1 s on one shared H100.", "rev-vdW-DF2 relaxation of a slab in our DFT code, 5 runs (74 atoms): 36 to 82 s each on 16 vCPUs (AMD EPYC).", "rev-vdW-DF2 single point on a slab in our DFT code, with a search for lower electronic states, 4 runs (74 to 88 atoms): 19 to 249 s each on 16 vCPUs (AMD EPYC).", "a search for a fragment's poses with the learned potential PET-MAD (78 atoms): 232 s on 16 vCPUs (AMD EPYC).", "a search for a step's saddles with the learned potential PET-MAD, 3 runs (78 to 88 atoms): 1,496 to 3,099 s each on 16 vCPUs (AMD EPYC, Intel Xeon).", "a search for a fragment's poses among spectators with the learned potential PET-MAD (88 atoms): 234 s on 16 vCPUs (AMD EPYC).", "rev-vdW-DF2 search for a saddle and its ends in our DFT code, with the learned potential PET-MAD choosing the steps, 2 runs (88 atoms): 858 to 1,437 s each on 16 vCPUs (AMD EPYC).", "r²SCAN+rVV10 single point on a slab in our DFT code, with a search for lower electronic states, 2 runs (74 to 88 atoms): 116 to 518 s each on 16 vCPUs (AMD EPYC, Intel Xeon).", "optB88-vdW single point on a slab in our DFT code, with a search for lower electronic states, 2 runs (74 to 88 atoms): 38 to 67 s each on 16 vCPUs (AMD EPYC).", "RPBE single point on a slab in our DFT code, with a search for lower electronic states, 2 runs (74 to 88 atoms): 33 to 62 s each on 16 vCPUs (AMD EPYC).", "rev-vdW-DF2 force constants of an adsorbate by finite differences in our DFT code, 3 runs (88 atoms): 946 to 2,475 s each on 16 vCPUs (AMD EPYC, Intel Xeon)."]}